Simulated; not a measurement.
{"formula": "Ga7AlAs8", "space_group": "F-43m", "property": "a dopant's or impurity's charge states, levels and formation energy", "of": {"defect": "Rh on Ga's site", "site": ["Ga", "4a", 0, 0, 0]}, "series": ["Guests on Ga's site in Ga7AlAs8 (F-43m)", "Rh on Ga's site in different crystals"], "results": {"r²SCAN": {"method": {"name": "r²SCAN supercell at one k-point, searched from several starting structures in PBEsol, corrected for its size, and set against HSE06's band edges, with the energies of the states that are stable or nearly so from a larger supercell of 128 atoms at four k-points", "program": "VASP 6.6.1 for the supercells and the alignment of the band edges, and our DFT code for the host's permittivities, gap in HSE06 and competing phases, with our own scripts for the search, the relaxations and the size correction", "known_error": "As it's run here, against 33 measured levels of 4d and 5d metals on a site (21 in Si or Ge), this method was 0.18 eV off on average, or 14% of the gap (35% at worst), and mostly too high, where guessing mid-gap is 26% off. Any that it didn't find in the gap (5) count as at its edge. That passed our mark. The tests of the method as it's run here weren't blind: the calculation, and our rules for which values count, were refined after results on those cases had been seen, though nothing was fitted to them. Formation energies were checked only for 8 interstitial 3d metals in Si, and were 0.43 eV (16%) from measured ones on average, and mostly too low.", "formation_energies": "They are VASP's, all raised by 0.01 eV, which is our DFT code's difference from it on single points at a charge of 0, each with its own elements. That is because VASP's PAW files here are lighter."}, "values": {"host_band_gap_in_HSE06_eV": 1.48, "stable_charges": [2, 1, 0, -1, -2], "transition_levels": [{"charges": "+2/+1", "above_valence_band_eV": 0.05, "below_conduction_band_eV": 1.44}, {"charges": "+1/0", "above_valence_band_eV": 0.61, "below_conduction_band_eV": 0.87}, {"charges": "0/-1", "above_valence_band_eV": 0.86, "below_conduction_band_eV": 0.62}, {"charges": "-1/-2", "above_valence_band_eV": 1.41, "below_conduction_band_eV": 0.07}], "formation_energy_with_fermi_level_at_valence_band_top_eV": {"+2": 1.96, "+1": 2.0, "0": 2.62, "-1": 3.48, "-2": 4.89, "-3": 7.02}, "formation_energy_with_fermi_level_in_mid_gap_eV": 2.62, "growth_for_these_energies": {"favours_the_defect": "most", "chemical_potentials_from_elements_at_0_K_eV": {"Rh": -1.3, "Ga": -0.68}, "in_equilibrium_with": ["solid GaAs from the Materials Project", "solid RhAs₃ from the Materials Project", "solid AlAs from the Materials Project", "solid RhAl from the Materials Project"]}, "unpaired_electrons": {"+2": 0, "+1": 1, "0": 0, "-1": 1, "-2": 2}, "capture_of_a_carrier": {"check_of_the_relaxation_energy": {"method": "r²SCAN in VASP, on its own structures, corrected for each cell's size", "in_the_first_supercell_at_one_k_point_eV": 0.1, "in_128_atoms_with_four_k_points_eV": 0.01, "note": "If the defect's level is nearly degenerate, those four can hide a real Jahn–Teller distortion, and that cell's value may itself be too low."}, "doubt": "In r²SCAN a larger supercell with four k-points makes the relaxation energy 90% lower. If the defect's level is nearly degenerate, those four can hide a real Jahn–Teller distortion, and that cell's value may itself be too low. Neither cell's value is known to be right. This capture's own is the first cell's, so it and the distance, Huang–Rhys factor, barrier and emission that go with it can't be trusted. The zero-phonon line doesn't depend on it.", "charge_before": -1, "captures": "hole", "zero_phonon_line_eV": 0.86, "relaxation_energy_eV": 0.1, "mean_phonon_energy_meV": 24, "huang_rhys_factor": null, "classical_barrier_to_nonradiative_capture_eV": null, "emission_peak_if_radiative_eV": null, "emission_width_at_300_K_eV": null}}, "bader_charges": {"method": "Bader's partition of r²SCAN's density in our DFT code, on VASP's structures and spins, in units of e. They are usually much smaller than formal charges.", "by_the_cell's_charge": {"+2": {"guest": -0.05, "atom_that_it_replaces": 0.77, "nearest_neighbours": [{"element": "As", "count": 4, "mean_charge": -0.45, "in_the_perfect_crystal": -0.77}]}, "+1": {"guest": -0.06, "atom_that_it_replaces": 0.77, "nearest_neighbours": [{"element": "As", "count": 4, "mean_charge": -0.49, "in_the_perfect_crystal": -0.77}]}, "0": {"guest": -0.12, "atom_that_it_replaces": 0.77, "nearest_neighbours": [{"element": "As", "count": 4, "mean_charge": -0.51, "in_the_perfect_crystal": -0.77}]}, "−1": {"guest": -0.14, "atom_that_it_replaces": 0.77, "nearest_neighbours": [{"element": "As", "count": 4, "mean_charge": -0.56, "in_the_perfect_crystal": -0.77}]}, "−2": {"guest": -0.16, "atom_that_it_replaces": 0.77, "nearest_neighbours": [{"element": "As", "count": 4, "mean_charge": -0.6, "in_the_perfect_crystal": -0.77}]}}}, "second_code": {"method": "Our DFT code repeated the stable states in r²SCAN as single points on VASP's structures and spins, with its own PAW files and its own energies of the elements. It then searched each for a lower electronic state, with the spin free and the atoms held. The structures, the band edges, any change in a larger supercell and any hydrogen-like estimate are taken from the first calculation, so those aren't checked.", "levels_above_valence_band": {"(+2/+1)": {"VASP_eV": 0.05, "dft_eV": 0.04, "difference_as_percent_of_the_gap": -0.2}, "(+1/0)": {"VASP_eV": 0.61, "dft_eV": 0.61, "difference_as_percent_of_the_gap": 0.0}, "(0/−1)": {"VASP_eV": 0.86, "dft_eV": 0.85, "difference_as_percent_of_the_gap": -0.3}, "(−1/−2)": {"VASP_eV": 1.41, "dft_eV": 1.4, "difference_as_percent_of_the_gap": -0.8}}, "formation_energy_from_the_elements_in_mid_gap": {"VASP_eV": 1.99, "dft_eV": 2.0, "difference_as_percent": 0.4}, "search_by_charge": {"+2": "It found no state more than 0.05 eV lower.", "+1": "It found no state more than 0.05 eV lower.", "0": "It found no state more than 0.05 eV lower.", "−1": "It found no state more than 0.05 eV lower.", "−2": "It found no state more than 0.05 eV lower."}}, "g0w0": {"method": "Our DFT code ran G₀W₀ from r²SCAN, without spin–orbit coupling, on the host's own cell, with a k-mesh of 2×2×2, and on the defect's closed shells, with the supercell's 64 sites and one k-point. A closed shell's quasiparticle gives the level with the atoms held, and our own code corrects that for the cell's size, taking its charge as a point. VASP's energy of the relaxation that follows is added where an electron leaves, and subtracted where one arrives. A level that takes several electrons at once is the mean of its steps. These levels weren't converged in the cell's size or checked against measurements, and a d or f level can depend strongly on the functional from which G₀W₀ starts.", "host's_gap_eV": 1.55, "levels": {"(+2/+1)": {"r²SCAN's_level_as_percent_of_HSE06's_gap": 3, "G₀W₀'s_level_above_its_valence_band_eV": 0.09, "as_percent_of_its_gap": 6, "steps": [{"from_charge": 2, "to_charge": 1, "G₀W₀'s_level_with_the_atoms_held_eV": 0.08, "r²SCAN's_relaxation_energy_eV": 0.14, "change_in_a_larger_supercell_eV": 0.15}]}, "(+1/0)": {"r²SCAN's_level_as_percent_of_HSE06's_gap": 41, "G₀W₀'s_level_above_its_valence_band_eV": 0.65, "as_percent_of_its_gap": 42, "steps": [{"from_charge": 0, "to_charge": 1, "G₀W₀'s_level_with_the_atoms_held_eV": 0.35, "r²SCAN's_relaxation_energy_eV": 0.13, "change_in_a_larger_supercell_eV": 0.18}]}, "(0/−1)": {"r²SCAN's_level_as_percent_of_HSE06's_gap": 58, "G₀W₀'s_level_above_its_valence_band_eV": 1.01, "as_percent_of_its_gap": 65, "steps": [{"from_charge": 0, "to_charge": -1, "G₀W₀'s_level_with_the_atoms_held_eV": 1.3, "r²SCAN's_relaxation_energy_eV": 0.11, "change_in_a_larger_supercell_eV": -0.18}]}}}}, "HSE06": {"method": {"name": "HSE06 supercell at one k-point, with the atoms relaxed from where r²SCAN left them after a search in PBEsol, and corrected for its size, with r²SCAN's changes of energy in a larger supercell of 128 atoms at four k-points", "program": "Our DFT code, after the semilocal runs in VASP 6.6.1, with our own scripts for the search, the relaxations and the size correction", "known_error": "As it's run here, against 33 measured levels of 4d and 5d metals on a site (21 in Si or Ge), this method was 0.12 eV off on average, or 10% of the gap (32% at worst), and mostly too high, where guessing mid-gap is 26% off. Any that it didn't find in the gap (6) count as at its edge. That passed our mark. The tests of the method as it's run here weren't blind: the calculation, and our rules for which values count, were refined after results on those cases had been seen, though nothing was fitted to them."}, "values": {"host_band_gap_eV": 1.48, "stable_charges": [1, 0, -1, -2], "transition_levels": [{"charges": "+1/0", "above_valence_band_eV": 0.54, "below_conduction_band_eV": 0.95}, {"charges": "0/-1", "above_valence_band_eV": 0.81, "below_conduction_band_eV": 0.67}, {"charges": "-1/-2", "above_valence_band_eV": 1.38, "below_conduction_band_eV": 0.1}], "capture_of_a_carrier": {"check_of_the_relaxation_energy": {"method": "r²SCAN in VASP, on its own structures, corrected for each cell's size", "in_the_first_supercell_at_one_k_point_eV": 0.1, "in_128_atoms_with_four_k_points_eV": 0.01, "note": "If the defect's level is nearly degenerate, those four can hide a real Jahn–Teller distortion, and that cell's value may itself be too low."}, "doubt": "In r²SCAN a larger supercell with four k-points makes the relaxation energy 90% lower. If the defect's level is nearly degenerate, those four can hide a real Jahn–Teller distortion, and that cell's value may itself be too low. Neither cell's value is known to be right. This capture's own is the first cell's, so it and the distance, Huang–Rhys factor, barrier and emission that go with it can't be trusted. The zero-phonon line doesn't depend on it.", "charge_before": -1, "captures": "hole", "zero_phonon_line_eV": 0.81, "relaxation_energy_eV": 0.13, "mean_phonon_energy_meV": 24, "huang_rhys_factor": null, "classical_barrier_to_nonradiative_capture_eV": null, "emission_peak_if_radiative_eV": null, "emission_width_at_300_K_eV": null}}}, "DD-RSH-CAM": {"method": {"name": "DD-RSH-CAM supercell at one k-point, with the atoms relaxed from where r²SCAN left them after a search in PBEsol, and corrected for its size, with r²SCAN's changes of energy in a larger supercell of 128 atoms at four k-points", "program": "Our DFT code, after the semilocal runs in VASP 6.6.1, with our own scripts for the search, the relaxations and the size correction", "known_error": "As it's run here, against 31 measured levels of 4d and 5d metals on a site (21 in Si or Ge), this method was 0.17 eV off on average, or 13% of the gap (32% at worst), and mostly too high, where guessing mid-gap is 25% off. Any that it didn't find in the gap (6) count as at its edge. That passed our mark. It gave no value for 2 more. The tests of the method as it's run here weren't blind: the calculation, and our rules for which values count, were refined after results on those cases had been seen, though nothing was fitted to them."}, "values": {"host_band_gap_eV": 1.71, "stable_charges": [2, 1, 0, -1, -2], "transition_levels": [{"charges": "+2/+1", "above_valence_band_eV": 0.0, "below_conduction_band_eV": 1.71}, {"charges": "+1/0", "above_valence_band_eV": 0.59, "below_conduction_band_eV": 1.12}, {"charges": "0/-1", "above_valence_band_eV": 0.82, "below_conduction_band_eV": 0.89}, {"charges": "-1/-2", "above_valence_band_eV": 1.35, "below_conduction_band_eV": 0.36}], "capture_of_a_carrier": {"check_of_the_relaxation_energy": {"method": "r²SCAN in VASP, on its own structures, corrected for each cell's size", "in_the_first_supercell_at_one_k_point_eV": 0.11, "in_128_atoms_with_four_k_points_eV": 0.14}, "charge_before": 0, "captures": "electron", "zero_phonon_line_eV": 0.89, "relaxation_energy_eV": 0.14, "mean_phonon_energy_meV": 24, "huang_rhys_factor": 6.0, "classical_barrier_to_nonradiative_capture_eV": 0.96, "emission_peak_if_radiative_eV": 0.75, "emission_width_at_300_K_eV": 0.21}}}}, "agreement": "The functionals r²SCAN, HSE06 and DD-RSH-CAM agree that this defect can turn positive (a donor level) or negative (an acceptor level), but not on its charges: in r²SCAN and DD-RSH-CAM it is stable at a charge of +2, +1, 0, −1 and −2; in HSE06 at +1, 0, −1 and −2. A level counts here however deep it is, and needn't dope the crystal. Of the levels that can be compared, (−1/−2) differs most: r²SCAN, HSE06 and DD-RSH-CAM put it 95%, 93% and 79% of the way up their gaps, and differ by 16% of the gap. These results aren't independent: the hybrids start from r²SCAN's structures and spins, or from each other's, and try no other charge, and r²SCAN takes HSE06's band edges.", "formation_energy_from_the_elements_in_mid_gap": {"about": "The guest comes from its element at 0 K, and any atom that it replaces returns to its own, so no compound limits their chemical potentials. The Fermi level is in the middle of HSE06's gap, and each method has its own lowest charge there. The elements have r²SCAN's structures and magnetic orders in each method, but for weak moments and moves worth under 0.05 eV, and any change that r²SCAN found in a larger supercell is added in each. Unless it's noted otherwise, the r²SCAN and rev-vdW-DF2 values are VASP's, shifted by our DFT code's difference from it on single points in r²SCAN. The HSE06 value comes from the same code and supercells as its levels, with no dispersion forces. The rev-vdW-DF2 value comes from single points in VASP on r²SCAN's structures and spins, at each charge within 0.5 eV of the lowest in r²SCAN. HSE06's and rev-vdW-DF2's formation energies haven't been checked against measurements. HSE06's value rests on elemental Rh, and a hybrid is poorly suited to a metal with partly filled d bands.", "r²SCAN": {"program": "VASP, shifted towards our DFT code", "charge": 0, "energy_eV": 2.0}, "HSE06": {"program": "our DFT code", "charge": 0, "energy_eV": 1.84, "by_charge_with_fermi_level_at_valence_band_top_eV": {"+1": 1.3, "0": 1.84, "−1": 2.65, "−2": 4.04}}, "rev-vdW-DF2": {"program": "VASP, shifted towards our DFT code", "charge": 0, "energy_eV": 1.74}, "agreement": {"on_the_sign": "they agree", "spread_eV": 0.26, "spread_as_percent_of_the_mean_size": 14}}, "explaining_quantities": {"about": "These are for the first supercell, and the charges that came out stable, except those whose energy is only an estimate. Each functional relaxes from the last one's structure, and stops once it's predicted to gain under 8 meV more (16 in r²SCAN, after its first step), so distances may be a few hundredths of an Å off its own minimum, or still the last one's. One k-point can split bonds that should be equal, by as much as 6% for a soft centre in a narrow gap, and so a splitting of that size doesn't show a real distortion. A guest's move off its site may be false too. Orbitals are Kohn–Sham ones at the supercell's one k-point, which misses the band edges, and count from that functional's own valence-band top with no correction for the cell's charge, so they aren't transition levels. The nearest atoms needn't all be bonded.", "host_band_edges_on_r²SCAN's_structure_with_the_mean_potentials_aligned": {"r²SCAN": {"valence_band_top_eV": 0.0, "conduction_band_bottom_eV": 1.06}, "HSE06": {"valence_band_top_eV": -0.17, "conduction_band_bottom_eV": 1.31}}, "host_static_permittivity_in_r²SCAN_principal_values": [13.1, 13.1, 13.1], "r²SCAN": {"moments_and_shares": "within VASP's atomic spheres", "nearest_atoms_of_the_replaced_atom_Å": {"As": [2.45, 2.46, 2.46, 2.46]}, "by_charge": {"+2": {"nearest_atoms_Å": {"As": [2.38, 2.39, 2.39, 2.39]}, "guest_off_its_site_Å": 0.06, "largest_move_of_a_host_atom_Å": 0.14, "the_cell's_moment_μB": 0, "highest_filled_orbital": {"eV": -0.37, "percent_on_the_guest": 7}, "lowest_empty_orbital": {"eV": 0.12, "percent_on_the_guest": 44}}, "+1": {"nearest_atoms_Å": {"As": [2.39, 2.39, 2.39, 2.41]}, "guest_off_its_site_Å": 0.01, "largest_move_of_a_host_atom_Å": 0.07, "the_cell's_moment_μB": 1, "moment_on_the_guest_μB": 0.45, "highest_filled_orbital": {"eV": -0.08, "percent_on_the_guest": 42}, "lowest_empty_orbital": {"eV": 0.5, "percent_on_the_guest": 49}}, "0": {"nearest_atoms_Å": {"As": [2.37, 2.37, 2.37, 2.42]}, "guest_off_its_site_Å": 0.09, "largest_move_of_a_host_atom_Å": 0.16, "the_cell's_moment_μB": 0, "highest_filled_orbital": {"eV": 0.25, "percent_on_the_guest": 46}, "lowest_empty_orbital": {"eV": 0.87, "percent_on_the_guest": 44}}, "-1": {"nearest_atoms_Å": {"As": [2.36, 2.39, 2.39, 2.42]}, "guest_off_its_site_Å": 0.08, "largest_move_of_a_host_atom_Å": 0.16, "the_cell's_moment_μB": 1, "moment_on_the_guest_μB": 0.47, "highest_filled_orbital": {"eV": 0.7, "percent_on_the_guest": 41}, "lowest_empty_orbital": {"eV": 1.0, "percent_on_the_guest": 45}}, "-2": {"nearest_atoms_Å": {"As": [2.4, 2.4, 2.4, 2.4]}, "guest_off_its_site_Å": 0.1, "largest_move_of_a_host_atom_Å": 0.11, "the_cell's_moment_μB": 2, "moment_on_the_guest_μB": 0.97, "highest_filled_orbital": {"eV": 0.83, "percent_on_the_guest": 42}, "lowest_empty_orbital": {"eV": 1.61, "percent_on_the_guest": 55}}}}, "HSE06": {"moments_and_shares": "Hirshfeld's and Voronoi's, in our DFT code", "nearest_atoms_of_the_replaced_atom_Å": {"As": [2.45, 2.46, 2.46, 2.46]}, "by_charge": {"+1": {"nearest_atoms_Å": {"As": [2.38, 2.37, 2.37, 2.41]}, "guest_off_its_site_Å": 0.0, "largest_move_of_a_host_atom_Å": 0.1, "the_cell's_moment_μB": 1, "moment_on_the_guest_μB": 0.49, "highest_filled_orbital": {"eV": -0.24, "percent_on_the_guest": 24}, "lowest_empty_orbital": {"eV": 0.87, "percent_on_the_guest": 35}}, "0": {"nearest_atoms_Å": {"As": [2.36, 2.36, 2.36, 2.43]}, "guest_off_its_site_Å": 0.12, "largest_move_of_a_host_atom_Å": 0.19, "the_cell's_moment_μB": 0, "highest_filled_orbital": {"eV": 0.08, "percent_on_the_guest": 29}, "lowest_empty_orbital": {"eV": 1.27, "percent_on_the_guest": 33}}, "-1": {"nearest_atoms_Å": {"As": [2.36, 2.39, 2.39, 2.42]}, "guest_off_its_site_Å": 0.1, "largest_move_of_a_host_atom_Å": 0.18, "the_cell's_moment_μB": 1, "moment_on_the_guest_μB": 0.53, "highest_filled_orbital": {"eV": 0.58, "percent_on_the_guest": 25}, "lowest_empty_orbital": {"eV": 1.42, "percent_on_the_guest": 34}}, "-2": {"nearest_atoms_Å": {"As": [2.4, 2.4, 2.4, 2.4]}, "guest_off_its_site_Å": 0.12, "largest_move_of_a_host_atom_Å": 0.11, "the_cell's_moment_μB": 2, "moment_on_the_guest_μB": 1.11, "highest_filled_orbital": {"eV": 0.71, "percent_on_the_guest": 26}, "lowest_empty_orbital": {"eV": 2.08, "percent_on_the_guest": 1}}}}, "DD-RSH-CAM": {"moments_and_shares": "Hirshfeld's and Voronoi's, in our DFT code", "nearest_atoms_of_the_replaced_atom_Å": {"As": [2.46, 2.46, 2.46, 2.46]}, "by_charge": {"+2": {"nearest_atoms_Å": {"As": [2.34, 2.36, 2.36, 2.36]}, "guest_off_its_site_Å": 0.09, "largest_move_of_a_host_atom_Å": 0.2, "the_cell's_moment_μB": 0, "highest_filled_orbital": {"eV": -0.4, "percent_on_the_guest": 3}, "lowest_empty_orbital": {"eV": 0.63, "percent_on_the_guest": 30}}, "+1": {"nearest_atoms_Å": {"As": [2.37, 2.37, 2.37, 2.4]}, "guest_off_its_site_Å": 0.02, "largest_move_of_a_host_atom_Å": 0.1, "the_cell's_moment_μB": 1, "moment_on_the_guest_μB": 0.6, "highest_filled_orbital": {"eV": -0.28, "percent_on_the_guest": 21}, "lowest_empty_orbital": {"eV": 0.99, "percent_on_the_guest": 25}}, "0": {"nearest_atoms_Å": {"As": [2.35, 2.35, 2.35, 2.42]}, "guest_off_its_site_Å": 0.12, "largest_move_of_a_host_atom_Å": 0.21, "the_cell's_moment_μB": 0, "highest_filled_orbital": {"eV": 0.04, "percent_on_the_guest": 26}, "lowest_empty_orbital": {"eV": 1.38, "percent_on_the_guest": 32}}, "-1": {"nearest_atoms_Å": {"As": [2.35, 2.39, 2.39, 2.42]}, "guest_off_its_site_Å": 0.11, "largest_move_of_a_host_atom_Å": 0.17, "the_cell's_moment_μB": 1, "moment_on_the_guest_μB": 0.64, "highest_filled_orbital": {"eV": 0.52, "percent_on_the_guest": 21}, "lowest_empty_orbital": {"eV": 1.46, "percent_on_the_guest": 31}}, "-2": {"nearest_atoms_Å": {"As": [2.41, 2.41, 2.41, 2.41]}, "guest_off_its_site_Å": 0.15, "largest_move_of_a_host_atom_Å": 0.11, "the_cell's_moment_μB": 2, "moment_on_the_guest_μB": 1.26, "highest_filled_orbital": {"eV": 0.63, "percent_on_the_guest": 21}, "lowest_empty_orbital": {"eV": 2.2, "percent_on_the_guest": 0}}}}}, "structure": {"host": {"relaxed_in": "r²SCAN", "relaxed_by": "our DFT code", "cell": {"a": 11.34}, "sites": [["Ga", "4a", 0, 0, 0], ["Ga", "24g", 0.0002, 0.25, 0.25], ["Al", "4b", 0.5, 0.5, 0.5], ["As", "16e", 0.3751, 0.3751, 0.3751], ["As", "16e", 0.875, 0.875, 0.875]], "starting_structure": "an ordered model of a disordered alloy, made by putting other elements into a structure from the Materials Project or the Crystallography Open Database and relaxing it with the learned potential PET-OMat"}, "defect_in_r²SCAN": {"supercell_vectors_Å": [[0.0, 11.34, 0.0], [-11.34, 0.0, 0.0], [0.0, 0.0, 11.34]], "the_16_nearest_atoms_from_the_guest_by_charge_Å": {"+2": [["As", 1.37, 1.37, -1.37], ["As", -1.34, 1.45, 1.35], ["As", 1.45, -1.34, 1.35], ["As", -1.35, -1.35, -1.45], ["Ga", -2.8, -2.8, -0.01], ["Ga", -2.8, 0.02, 2.81], ["Ga", 0.02, -2.8, 2.81], ["Ga", 0.09, -2.81, -2.89], ["Ga", -2.81, 0.09, -2.89], ["Ga", -2.81, 2.89, -0.09], ["Ga", 2.89, -2.81, -0.09], ["Ga", 0.1, 2.89, 2.81], ["Ga", 2.89, 0.1, 2.81], ["Ga", -0.01, 2.87, -2.86], ["Ga", 2.87, -0.01, -2.86], ["Ga", 2.87, 2.87, 0.02]], "+1": [["As", -1.39, 1.36, 1.39], ["As", 1.36, -1.39, 1.39], ["As", -1.39, -1.39, -1.36], ["As", 1.39, 1.39, -1.39], ["Ga", 0.04, -2.83, -2.83], ["Ga", -2.83, 0.04, -2.83], ["Ga", -2.83, 2.83, -0.05], ["Ga", 2.83, -2.83, -0.05], ["Ga", 0.04, 2.84, 2.83], ["Ga", 2.84, 0.04, 2.83], ["Ga", -2.84, -2.84, 0.02], ["Ga", -2.84, -0.02, 2.84], ["Ga", -0.02, -2.84, 2.84], ["Ga", 2.85, 0.01, -2.84], ["Ga", 2.84, 2.84, -0.01], ["Ga", 0.01, 2.85, -2.84]], "0": [["As", 1.2, -1.44, 1.44], ["As", -1.44, 1.21, 1.44], ["As", -1.44, -1.43, -1.22], ["As", 1.39, 1.4, -1.41], ["Ga", 2.73, -2.85, 0.03], ["Ga", 2.73, -0.03, 2.85], ["Ga", -0.04, 2.74, 2.85], ["Ga", 2.79, 2.8, 0.01], ["Ga", -2.86, 2.74, 0.03], ["Ga", -0.04, -2.85, -2.74], ["Ga", 2.8, -0.01, -2.8], ["Ga", -2.86, -0.03, -2.74], ["Ga", -0.02, 2.8, -2.81], ["Ga", -2.91, -2.9, 0.07], ["Ga", -2.91, -0.07, 2.9], ["Ga", -0.08, -2.9, 2.9]], "-1": [["As", -1.42, -1.43, -1.23], ["As", 1.26, -1.49, 1.38], ["As", -1.48, 1.28, 1.38], ["As", 1.39, 1.39, -1.41], ["Ga", 2.72, -0.06, 2.82], ["Ga", -0.07, 2.73, 2.82], ["Ga", -2.84, -0.04, -2.73], ["Ga", -0.04, -2.85, -2.74], ["Ga", 2.79, 2.8, -0.01], ["Ga", 2.79, -0.01, -2.8], ["Ga", -0.01, 2.8, -2.8], ["Ga", 2.78, -2.89, 0.05], ["Ga", -2.89, 2.78, 0.05], ["Ga", -2.89, -0.03, 2.87], ["Ga", -0.04, -2.89, 2.87], ["Ga", -2.89, -2.89, 0.05]], "-2": [["As", -1.44, 1.27, 1.43], ["As", 1.27, -1.44, 1.44], ["As", -1.44, -1.44, -1.27], ["As", 1.38, 1.38, -1.39], ["Ga", 2.78, 2.78, 0.01], ["Ga", 2.78, -0.02, -2.78], ["Ga", -0.02, 2.78, -2.78], ["Ga", -0.09, 2.73, 2.86], ["Ga", 2.73, -0.09, 2.86], ["Ga", 2.73, -2.87, 0.09], ["Ga", -2.87, 2.73, 0.09], ["Ga", -0.09, -2.87, -2.74], ["Ga", -2.87, -0.09, -2.74], ["Ga", -2.89, -0.02, 2.88], ["Ga", -0.02, -2.89, 2.88], ["Ga", -2.88, -2.88, 0.02]]}}}, "notes": {"on all the methods": ["Charges from +2 to −4 were calculated, in a supercell of 64 atoms whose images lie 11.3 Å apart. There, at one mean-value k-point, away from Γ, VASP relaxed 86 defect structures with PBEsol, and then, with r²SCAN, the best at each charge that the defect held. A relaxation stops, often at its first step in the second functional, once it is predicted to gain under 4 meV more in the first or 8 meV in the second (16 after its first step), and that gain is counted. One that runs out of steps may have up to 50 meV left. The size correction (after Kumagai and Oba) uses a static permittivity of 13.1. Of the structures in PBEsol, 28 began from random distortions on the reported site, at charges of +2, +1, 0, −1 and −2. Where PBEsol left other forms near the best there, the lowest few were relaxed in r²SCAN too. That stage found no clearly lower state that is counted. Each of two sites of Ga had its own search through the charges. The numbers here are for the site Ga1, on which the defect costs least in r²SCAN, to within 0.1 eV, in mid-gap.", "The levels on the other site are only for information, and are from r²SCAN's energies in the first supercell, counted from HSE06's valence-band top. On Ga2 it costs 0.05 eV more in mid-gap, and has (+1/0) at 0.43 eV; (0/−1) at 1.04 eV; (−1/−2) at 1.35 eV.", "An electron that might trap itself beside it wasn't sought.", "Only the nearest neighbours are listed, so longer bonds may be left out.", "An element's sites are numbered in the order in which the structure lists them.", "Every value leaves out spin–orbit coupling, which in r²SCAN narrows the host's gap by 0.10 eV (10%).", "The host was relaxed with its symmetry kept. On a coarser k-mesh that both codes took, VASP's gap with the supercell's PAW files differs from our DFT code's in HSE06 by −0.015 eV (−1.0%), and in DD-RSH-CAM by −0.066 eV (−3.8%). The conduction-band bottom is set by our DFT code's gap, so depths below it from VASP's cells would change by as much against VASP's own.", "DD-RSH-CAM's share of exact exchange comes from the electronic permittivity in r²SCAN, and wasn't made self-consistent. Fitted to the screening in the random-phase approximation on r²SCAN's bands, its inverse range is 1.20 Å⁻¹.", "The search can still miss a lower structure. In 91 settled defects of a random sample, twelve further random starting structures at each charge that they held lowered the least energy at some Fermi level by over 0.1 eV in 11, in r²SCAN's first supercell. The median of those falls was 0.4 eV (17% of the gap), and the largest 1.9 eV. Counting unstable charges too, 27 of 424 states fell by over 0.1 eV. This record's values include no such further random structures.", "To scale any error here, 0.1 eV is 6.7% of this crystal's gap in HSE06. The tests and other runs of ours that the methods' notes cite mostly used earlier builds of the programs."], "on r²SCAN": ["Aligned by the mean electrostatic potential, HSE06's valence-band top lies 0.17 eV below r²SCAN's, and its conduction-band bottom 0.25 eV above r²SCAN's, whose gap is 1.06 eV with the supercell's settings. Unless it is said below, a deep level stays put while those edges move, so its depth changes by that edge's shift.", "With r²SCAN, VASP also relaxed the states that are stable or nearly so in a larger supercell, of 128 atoms whose images lie 16.0 Å apart, and corrected them likewise. That changed their energies by +0.06 eV at +2, +0.21 eV at +1, +0.38 eV at 0, +0.20 eV at −1 and +0.25 eV at −2. In that cell they and the perfect crystal were last relaxed with four k-points in place of one, which by itself changed their energies by up to 0.30 eV. The results include those changes, while the structures and the relaxation that follows a capture are the first cell's. Any other charge takes the change of the nearest one that was repeated. Counting from the valence-band top, the first cell alone gave (+1/0) at 0.44 eV; (0/−1) at 1.04 eV; (−1/−2) at 1.36 eV. A still larger cell might move (+2/+1), (+1/0), (0/−1) and the formation energy by up to as much again, either way.", "At a charge of 0, it has 4 As at 2.37 to 2.42 Å, where Ga had 4 As at 2.46 Å. At a charge of −1, with one unpaired electron and 58% of the atoms' spin on one Rh, it has 4 As at 2.36 to 2.42 Å, where Ga had 4 As at 2.46 Å. At a charge of +1, with one unpaired electron and 61% of the atoms' spin on one Rh, it has 4 As at 2.40 Å, where Ga had 4 As at 2.46 Å. At a charge of +2, it has 4 As at 2.39 Å, where Ga had 4 As at 2.46 Å. At a charge of −2, with two unpaired electrons and 65% of the atoms' spin on one Rh, it has 4 As at 2.40 Å, where Ga had 4 As at 2.46 Å.", "These energies put the crystal 2 meV per atom above its competing phases of other formulas, which is within the functional's error, so it is taken as level with them, which narrows the chemical potentials' range or fixes them.", "At a charge of −1 the defect can capture a hole from the valence-band top, which frees 0.86 eV. The atoms then move, by 1.8 amu^½ Å in mass-weighted distance, and give 0.10 eV to phonons. By the forces that set off that motion, the phonons' mean energy is 24 meV. Any error in HSE06's gap passes into these energies. This isn't the light of a transition within Rh's own d or f shells, which wasn't calculated. In our tests of an earlier version of this method in GaN, emission peaks were 0.15 to 0.9 eV too low, or 4 to 26% of its gap. In r²SCAN a larger supercell with four k-points makes the relaxation energy 90% lower. If the defect's level is nearly degenerate, those four can hide a real Jahn–Teller distortion, and that cell's value may itself be too low. Neither cell's value is known to be right. This capture's own is the first cell's, so it and the distance, Huang–Rhys factor, barrier and emission that go with it can't be trusted. The zero-phonon line doesn't depend on it.", "Where Rh has a partly filled d or f shell, its levels are less sure, since r²SCAN misplaces such a shell. That near the valence-band top, and at so high a charge, (+2/+1) may not lie in the gap at all, given the error of the correction for the cell's size. That near the conduction-band bottom, and at so high a charge, (−1/−2) may not lie in the gap at all, given the error of the correction for the cell's size.", "These numbers aren't settled, and are only for information. With the Fermi level at the valence-band top, the formation energy came out at 9.42 eV at a charge of −4.", "At a charge of −3, where it isn't stable, the last carriers may be the band's own, which only so small a cell holds near the defect. The level (+2/+1) lies inside r²SCAN's own valence band, and would leave the gap if it moved with that edge to HSE06's. The level (−1/−2) lies inside r²SCAN's own conduction band, and would leave the gap if it moved with that edge to HSE06's.", "The chemical potentials rest on energies at 0 K in r²SCAN, by our DFT code, of the elements, the host and any competing phases, each relaxed within its symmetry and searched for lower magnetic states in small cells. Those phases were picked from lists of known and predicted crystals by earlier calculations and learned potentials' estimates, so one may have been missed. Unmeasured cells that seem to be only the host with a little of the guest weren't counted."], "on HSE06": ["Our DFT code then relaxed the perfect cell and eight of the defect's structures in HSE06, on the same lattice. The perfect cell's atoms hardly moved. The valence-band top and the gap of 1.48 eV are HSE06's by our DFT code for the crystal's own cell, whose atoms were relaxed likewise, but on a k-mesh and with its symmetry kept. That hardly changed the gap.", "At each structure's end our DFT code searched for a lower electronic state, with the net spin free. The atoms were held in that search, so it can miss a state that is lower only once they have moved. For the states that count it found none more than 0.03 eV lower.", "With r²SCAN, VASP also relaxed the states that are stable or nearly so in a larger supercell, of 128 atoms whose images lie 16.0 Å apart, and corrected them likewise. That changed their energies by +0.06 eV at +2, +0.21 eV at +1, +0.38 eV at 0, +0.20 eV at −1 and +0.25 eV at −2. In that cell they and the perfect crystal were last relaxed with four k-points in place of one, which by itself changed their energies by up to 0.30 eV. HSE06 wasn't run in that cell, and its energies at those charges are given the same changes. A still larger cell might move a level by up to as much again, either way. Any other charge takes the change of the nearest one that was repeated.", "As the Fermi level rises through the gap, the defect's charge goes from +1 to 0, then −1, then −2. (+1/0) lies 0.54 eV above the valence-band top and 0.95 eV below the conduction-band bottom. (0/−1) lies 0.81 eV above the valence-band top and 0.67 eV below the conduction-band bottom. (−1/−2) lies 1.38 eV above the valence-band top and 0.10 eV below the conduction-band bottom.", "Counting from the valence-band top, the study from r²SCAN's energies, in the same gap, has (+2/+1) at 0.05 eV; (+1/0) at 0.61 eV; (0/−1) at 0.86 eV; (−1/−2) at 1.41 eV.", "At a charge of 0, it has 4 As at 2.36 to 2.43 Å, where Ga had 4 As at 2.46 Å. At a charge of +1, with one unpaired electron and 47% of the atoms' spin on one Rh, it has 4 As at 2.37 to 2.41 Å, where Ga had 4 As at 2.46 Å. At a charge of −1, with one unpaired electron and 49% of the atoms' spin on one Rh, it has 4 As at 2.36 to 2.42 Å, where Ga had 4 As at 2.46 Å. At a charge of −2, with two unpaired electrons and 56% of the atoms' spin on one Rh, it has 4 As at 2.40 Å, where Ga had 4 As at 2.46 Å.", "The defect's own relaxation in HSE06 gained 0.01 eV at +2, 0.01 eV at +1, 0.01 eV at 0, 0.01 eV at −1, 0.01 eV at −2, 0.01 eV at −3 and 0.01 eV at −4.", "At a charge of −1 the defect can capture a hole from the valence-band top, which frees 0.81 eV. The atoms then move, by 2.0 amu^½ Å in mass-weighted distance, and give 0.13 eV to phonons. By the forces that set off that motion, the phonons' mean energy is 24 meV. Any error in HSE06's gap passes into these energies. This isn't the light of a transition within Rh's own d or f shells, which wasn't calculated. This hybrid's light, as it's calculated here, wasn't checked against measurement. In r²SCAN a larger supercell with four k-points makes the relaxation energy 90% lower. If the defect's level is nearly degenerate, those four can hide a real Jahn–Teller distortion, and that cell's value may itself be too low. Neither cell's value is known to be right. This capture's own is the first cell's, so it and the distance, Huang–Rhys factor, barrier and emission that go with it can't be trusted. The zero-phonon line doesn't depend on it.", "Where Rh has a partly filled d or f shell, its levels are less sure, since its starting structures and spins come from semilocal functionals, and a hybrid too can misplace such a shell. That near the conduction-band bottom, and at so high a charge, (−1/−2) may not lie in the gap at all, given the error of the correction for the cell's size."], "on DD-RSH-CAM": ["Our DFT code then relaxed the perfect cell and eight of the defect's structures in DD-RSH-CAM, on the same lattice. The perfect cell's atoms moved by up to 0.01 Å, which gained 0.00 eV, and the defect's structures were given the same moves beforehand. The valence-band top and the gap of 1.71 eV are DD-RSH-CAM's by our DFT code for the crystal's own cell, whose atoms were relaxed likewise, but on a k-mesh and with its symmetry kept. That hardly changed the gap. DD-RSH-CAM's share of exact exchange falls from 100% at short range to 9% at long range, which is the inverse of the crystal's electronic permittivity, and is half way between at 0.4 Å.", "At each structure's end our DFT code searched for a lower electronic state, with the net spin free. The atoms were held in that search, so it can miss a state that is lower only once they have moved. For the states that count it found none more than 0.03 eV lower.", "With r²SCAN, VASP also relaxed the states that are stable or nearly so in a larger supercell, of 128 atoms whose images lie 16.0 Å apart, and corrected them likewise. That changed their energies by +0.06 eV at +2, +0.21 eV at +1, +0.38 eV at 0, +0.20 eV at −1 and +0.25 eV at −2. In that cell they and the perfect crystal were last relaxed with four k-points in place of one, which by itself changed their energies by up to 0.30 eV. DD-RSH-CAM wasn't run in that cell, and its energies at those charges are given the same changes. A still larger cell might move a level by up to as much again, either way. Any other charge takes the change of the nearest one that was repeated.", "As the Fermi level rises through the gap, the defect's charge goes from +2 to +1, then 0, then −1, then −2. (+2/+1) lies 0.00 eV above the valence-band top and 1.71 eV below the conduction-band bottom. (+1/0) lies 0.59 eV above the valence-band top and 1.12 eV below the conduction-band bottom. (0/−1) lies 0.82 eV above the valence-band top and 0.89 eV below the conduction-band bottom. (−1/−2) lies 1.35 eV above the valence-band top and 0.36 eV below the conduction-band bottom.", "Counting from the valence-band top, the study from r²SCAN's energies, in HSE06's gap of 1.5 eV, has (+2/+1) at 0.05 eV; (+1/0) at 0.61 eV; (0/−1) at 0.86 eV; (−1/−2) at 1.41 eV. That puts (+2/+1) 1.44 eV, (+1/0) 0.87 eV, (0/−1) 0.62 eV and (−1/−2) 0.07 eV below HSE06's conduction-band bottom.", "At a charge of 0, it has 4 As at 2.35 to 2.42 Å, where Ga had 4 As at 2.46 Å. At a charge of +1, with one unpaired electron and 55% of the atoms' spin on one Rh, it has 4 As at 2.37 to 2.40 Å, where Ga had 4 As at 2.46 Å. At a charge of −1, with one unpaired electron and 56% of the atoms' spin on one Rh, it has 4 As at 2.35 to 2.42 Å, where Ga had 4 As at 2.46 Å. At a charge of +2, it has 4 As at 2.36 Å, where Ga had 4 As at 2.46 Å. At a charge of −2, with two unpaired electrons and 63% of the atoms' spin on one Rh, it has 4 As at 2.41 Å, where Ga had 4 As at 2.46 Å.", "The defect's own relaxation in DD-RSH-CAM gained 0.02 eV at +2, 0.01 eV at +1, 0.02 eV at 0, 0.01 eV at −1, 0.02 eV at −2, 0.01 eV at −3 and 0.02 eV at −4.", "At a charge of 0 the defect can capture an electron from the conduction-band bottom, which frees 0.89 eV. The atoms then move, by 2.2 amu^½ Å in mass-weighted distance, and give 0.14 eV to phonons, so the emission peaks at 0.75 eV. By the forces that set off that motion, the phonons' mean energy is 24 meV, and so the Huang–Rhys factor is 6.0. That makes the band 0.14 eV wide at half its height in the cold, and 0.21 eV at 300 K. The two states' parabolas cross 0.96 eV up, which is the classical barrier to capture without light. Any error in DD-RSH-CAM's gap passes into these energies. Stiff modes rule the phonons' mean energy, so the Huang–Rhys factor is a lower bound. This isn't the light of a transition within Rh's own d or f shells, which wasn't calculated. This hybrid's light, as it's calculated here, wasn't checked against measurement.", "Where Rh has a partly filled d or f shell, its levels are less sure, since its starting structures and spins come from semilocal functionals, and a hybrid too can misplace such a shell. That near the valence-band top, and at so high a charge, (+2/+1) may not lie in the gap at all, given the error of the correction for the cell's size.", "The charge 0 is stable by only 0.11 eV, which is within this method's error, so it may not be stable at all."]}, "run_times": ["HSE06 single point, with a search for lower states, in our DFT code, 2 runs (64 atoms): 328 to 376 s each on 8 vCPUs (AMD EPYC, Intel Xeon).", "HSE06 relaxation, with a search for lower states, in our DFT code, 9 runs (64 atoms): 191 to 1,421 s each on 8 vCPUs (AMD EPYC, Intel Xeon).", "HSE06 band edges of the host in our DFT code, 2 runs (16 atoms): 33 s each on 16 vCPUs (AMD EPYC).", "HSE06 relaxation of the host's own cell in our DFT code (16 atoms): 37 s on 16 vCPUs (Intel Xeon).", "DD-RSH-CAM single point, with a search for lower states, in our DFT code, 2 runs (64 atoms): 414 to 3,838 s each on 8 vCPUs (AMD EPYC, Intel Xeon).", "DD-RSH-CAM relaxation, with a search for lower states, in our DFT code, 10 runs (64 atoms): 244 to 4,485 s each on 8 vCPUs (AMD EPYC, Intel Xeon).", "DD-RSH-CAM band edges of the host in our DFT code, 2 runs (16 atoms): 34 to 36 s each on 16 vCPUs (AMD EPYC).", "DD-RSH-CAM relaxation of the host's own cell in our DFT code (16 atoms): 61 s on 8 vCPUs (AMD EPYC).", "HSE06 single point of a reference in our DFT code, 2 runs (1 to 4 atoms): 16 to 24 s each on 8 vCPUs (AMD EPYC).", "r²SCAN single point, with a search for lower states, in our DFT code, 6 runs (64 atoms): 46 to 623 s each on 8 vCPUs (AMD EPYC, Intel Xeon).", "r²SCAN single point of a reference in our DFT code, 2 runs (1 to 4 atoms): 4 to 5 s each on 8 vCPUs (AMD EPYC).", "G₀W₀ of the host in our DFT code (16 atoms): 34 s on 16 vCPUs (Intel Xeon).", "G₀W₀ of a doped supercell in our DFT code, 2 runs (64 atoms): 90 to 163 s each on 16 vCPUs (AMD EPYC)."]}